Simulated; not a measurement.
{"formula": "ScZr2Rh9", "space_group": "P4/mmm", "property": "relaxed structure and formation energy", "method": {"name": "r²SCAN", "program": "dft", "known_error": "On alloys and other crystals with few anions or none in our tests, it missed measured formation enthalpies by 0.05 eV per atom and volumes by 1.5% on average. Its competing phases and elements may have used any of our builds. Put on one zero, their energies agreed within 0.13 meV per atom in nine of ten, but about one magnetic run in fifty ended in another state."}, "notes": ["A learned potential took the relaxation's first steps, and DFT finished it. No distortion of lower symmetry was looked for, except any that an order of spins or orbitals brings, so the crystal may be unstable against one.", "The hull is built from a list of measured and predicted phases of these elements, in the same method. Most of those were relaxed by a learned potential and then loosely by DFT, which in a few left the potential's cell as it was.", "In our tests the cohesive energies of 22 transition metals missed by 0.4 eV per atom on average, and a compound carries its elements' errors in proportion.", "The states at the Fermi level are averaged over about 0.1 eV.", "A label such as Rh1 counts that element's sites, in the structure's order.", "The formation energy is relative to hcp Sc (ferromagnetic in r²SCAN, unlike the real metal; the moments lower that metal by about 40 meV per Sc atom), ω-Zr (lower in r²SCAN than its usual form) and fcc Rh.", "Our list of phases has no other structure of this formula, so none was compared."], "values": {"formation_energy_eV_per_atom": -0.706, "energy_above_hull_meV_per_atom": 2, "cohesive_energy_eV_per_atom": 6.07, "band_gap_eV": 0.0, "states_at_fermi_level_per_eV_per_atom": 0.91, "unenhanced_sommerfeld_coefficient_mJ_per_K2_per_mol_of_atoms": 2.14, "density_g_per_cm3": 10.61, "volume_Å3_per_atom": 15.05, "magnetic_order": "none", "dimensions_of_bonding": 3, "is_polar": false, "nearest_neighbours_Å": {"Rh–Rh": 2.76, "Sc–Rh": 2.76, "Zr–Rh": 2.77}, "neighbours": {"Sc": "12 Rh (8 at 2.76 and 4 at 2.77 Å) [cuboctahedron]", "Zr": "12 Rh (8 at 2.77 and 4 at 2.78 Å) [cuboctahedron]", "Rh1": "8 Rh at 2.76 Å and 4 Sc at 2.77 Å [cuboctahedron]", "Rh2": "8 Rh at 2.77 Å and 4 Zr at 2.78 Å [cuboctahedron]", "Rh3": "4 Zr at 2.77 Å and 8 Rh (4 at 2.77 and 4 at 2.78 Å) [cuboctahedron]", "Rh4": "2 Sc at 2.76 Å, 8 Rh (2 at 2.76, 4 at 2.77 and 2 at 2.78 Å) and 2 Zr at 2.77 Å [cuboctahedron]"}, "shortest_distances_of_other_pairs_Å": {"Sc–Zr": 3.9, "Sc–Sc": 3.92, "Zr–Zr": 3.92}, "lowest_mixture_of_other_formulas": [{"formula": "ZrRh3", "space_group": "Pm-3m", "share_of_atoms": 0.667, "formation_energy_eV_per_atom": -0.74, "structure_is_from": "the Materials Project"}, {"formula": "ScRh3", "space_group": "Pm-3m", "share_of_atoms": 0.333, "formation_energy_eV_per_atom": -0.646, "structure_is_from": "the Materials Project"}], "energy_above_that_mixture_meV_per_atom": 2}, "structure": {"cell": {"a": 3.92, "c": 11.747}, "sites": [["Sc", "1a", 0, 0, 0], ["Zr", "2g", 0, 0, 0.3318], ["Rh", "1c", 0.5, 0.5, 0], ["Rh", "2e", 0, 0.5, 0.5], ["Rh", "2h", 0.5, 0.5, 0.333], ["Rh", "4i", 0, 0.5, 0.1653]], "relaxed_in": "r²SCAN", "before_relaxation": {"source": "a guess, made by putting other elements into another crystal's structure, and relaxing or resizing it with learned potentials", "space_group": "P4/mmm", "cell": {"a": 3.924, "c": 11.757}, "sites": [["Sc", "1a", 0, 0, 0], ["Zr", "2g", 0, 0, 0.3318], ["Rh", "1c", 0.5, 0.5, 0], ["Rh", "2e", 0, 0.5, 0.5], ["Rh", "2h", 0.5, 0.5, 0.3328], ["Rh", "4i", 0, 0.5, 0.1655]]}}, "notes_on_the_results": {"notes": ["The relaxed crystal is itself among the listed phases, one built by analogy with a form of ScZr₂Pt₉.", "No lower state came from starting with parallel or opposed spins."]}, "run_times": {"relaxation_and_ground_state": ["The learned potential PET-MAD, first guess at the structure, which DFT may not use (12 atoms): 11 s on 4 vCPUs (Intel Xeon).", "r²SCAN single point, 13 runs (12 atoms): from 11 s (243 k-points, light settings) to 21 s (486 k-points) on 4 vCPUs (AMD EPYC), summing to 3.9 min.", "r²SCAN single point (12 atoms, 243 k-points, spin-polarised, light settings): 12 s on 16 vCPUs (AMD EPYC).", "r²SCAN relaxation, 2 runs (12 atoms): 9 s (196 k-points, 5 steps) and 13 s (486 k-points, 4 steps) on 16 vCPUs (AMD EPYC).", "r²SCAN single point with band energies (12 atoms, 256 k-points, bands at 126 k-points): 13 s on 16 vCPUs (AMD EPYC).", "Together these used 29 vCPU-minutes."]}}